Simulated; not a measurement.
{"formula": "BaAlSn2", "space_group": "Cmcm", "property": "optical response and colour of a metal", "method": {"name": "r²SCAN", "program": "dft", "known_error": "In our tests on 21 metals, its reflectance near 633 nm missed the measured one by 4 percentage points in the median, but by 19 to 28 in copper, TiN and AuAl₂, and in an earlier test by 38 in VN."}, "notes": ["The spectrum is that of independent particles, without local fields or spin–orbit coupling. The free electrons' damping isn't calculated, but taken as 0.1 eV. The transitions between bands are smeared by 0.1 eV, and their lifetimes, which would smooth peaks and dips, are left out.", "A reflectance is a flat surface's at normal incidence, and the colour is that of its mirror reflection in daylight. They and ε are means over polarisations. The film is free-standing and has that mean ε, and the sunlight is AM1.5G. The sphere is far smaller than the wavelength, and a value for a range is a mean over photon energy. The dip is the lowest clear local minimum from 390 to 750 nm, and its place is only rough.", "The lowest plasmon is taken as the first energy at which ε₁ rises through zero with an ε₂ under 2, or under 5 if that zero is sharp. The strongest peak of energy loss can lie far higher. Over 8 eV ε₁ often grazes zero, so the plasmon can be many eV wide, and another zero could have counted. Its energy hasn't been tested against measurement."], "structure": {"cell": {"a": 5.19, "b": 18.678, "c": 5.04}, "sites": [["Ba", "4c", 0, 0.104, 0.25], ["Al", "4c", 0, 0.3175, 0.25], ["Sn", "4c", 0, 0.4622, 0.25], ["Sn", "4c", 0, 0.7502, 0.25]], "relaxed_in": "r²SCAN", "starting_structure": "a calculated one from the Alexandria database"}, "values": {"unscreened_plasma_energy_of_free_electrons_eV": 4.55, "least_unscreened_plasma_energy_over_polarisations_eV": 1.17, "polarisation_of_plasmon_and_onset": "along c", "lowest_plasmon_eV": 11.21, "interband_onset_eV": null, "reflectance_percent": {"450 nm": 52, "550 nm": 51, "633 nm": 48, "650 nm": 49}, "permittivity_at_633_nm": {"ε1": 5.4, "ε2": 18}, "dip_in_reflectance": {"wavelength_nm": 630, "reflectance_percent": 48}, "interband_ε2": {"0.5 eV": 44, "0.75 eV": 21, "1 eV": 14, "1.25 eV": 12, "1.5 eV": 15, "2 eV": 18, "3 eV": 17, "5 eV": 5.2}, "colour_CIELAB": {"L*": 77, "a*": -1, "b*": -2, "C*": 3}, "sunlight_absorbed_by_an_opaque_piece_percent": 42, "daylight_through_a_10_nm_film_percent": 22, "width_of_hyperbolic_range_eV": 0.55, "absorption_of_a_small_sphere_in_water_um2_per_um3": {"400 to 700 nm": 14, "700 to 1350 nm": 6.5}, "mean_interband_ε2_from_800_to_2500_nm": 19}, "ground_state": {"method": "r²SCAN", "program": "dft", "energy_above_hull_meV_per_atom": 47, "magnetic_order": "none"}, "notes_on_the_results": {"notes": ["The free electrons' plasma energy is 4.55 eV (5.1 along a, 1.2 along b and 5.9 along c). The plasmon is given for light polarised along c, where the crystal conducts best. That polarisation's ε₁ first rises through zero at 1.86 eV, but with an ε₂ of 18 that is too damped to count as a plasmon. The lowest zero that is sharp, or has little loss, is the plasmon at 11.21 eV.", "Up to 8 eV, the mean ε₂ of the transitions between bands has a local peak of 20 at 2.3 eV. For light polarised along c, the ε₂ of the transitions between bands is already over 1 at 0.3 eV, the lowest energy that is looked at, so no onset is given. A clear window, in which it stays under 1 just above the plasmon, is looked for only where the plasmon lies under 5 eV.", "At 633 nm, by axis, ε is 0.69 + 10i along a, 15 + 25i along b and 1.1 + 18i along c. Depending on the polarisation, it reflects 41% along a, 53% along b and 51% along c, a contrast of 12 points.", "The absorption of a small sphere of it in water has no strong, clear peak between 0.5 and 5 eV, but rises to 100 μm² per μm³ by 5 eV. The sphere's plasmon needs ε₁ near −3.5 and a small ε₂.", "From 0.78 eV to 1.33 eV the crystal is hyperbolic: ε₁ is negative for one polarisation and positive for another, and in both larger in size than ε₂. The loss matters least at 0.95 eV, where ε is −29 + 22i along a, 17 + 10i along b and −35 + 21i along c. Its lower end is set by the positive ε₁, and just beyond it ε is 13 + 13i along b. Its upper end is set by the negative ε₁, and just beyond it ε is −11 + 11i along a."]}, "run_times": {"this_property": ["r²SCAN single point with independent-particle optics (8 atoms, 280 k-points, 140-point k-mesh for the optics, 119 bands, k·p interpolation between the k-points): 93 s on 4 vCPUs (AMD EPYC)."]}}